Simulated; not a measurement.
{"formula": "CdRhF6", "space_group": "R-3", "property": "shifts of the vibrations at Γ with pressure", "method": {"name": "harmonic modes at Γ, from force constants by displacements in r²SCAN, in cells with 1% less and more volume, with the shape and atoms relaxed, in the same magnetic order", "program": "The DFT code, with our own scripts for the modes and their slopes", "known_error": "We haven't tested a magnet's slopes against measurement, but in 14 insulators without moments, half of 62 measured slopes, all under 10 cm⁻¹ per GPa, were met within 0.4."}, "notes": ["A Grüneisen parameter is −d ln ν/d ln V, and a slope is that times the frequency over the bulk modulus, both at zero pressure and 0 K.", "In our tests, two codes' Grüneisen parameters differed by up to 0.15 for lines above 170 cm⁻¹, and mostly by up to 0.4 for those from 90 to 150, and none under 90 was compared. For a line near 90 cm⁻¹ that pressure softens fast, they were −5.9 and −4.4.", "Polar modes are taken at their transverse frequencies.", "The remaining notes are on the crystal's structure and ground state.", "r²SCAN can choose the wrong magnetic order, or give one to a crystal that really has none."], "caution": "The crystal's structure or ground state is in some doubt; see the notes after the results.", "values": {"highest_mode_slope_cm-1_per_GPa": 2.5, "highest_mode_gruneisen_parameter": 0.11, "least_gruneisen_parameter_of_modes_from_50_cm-1": -0.5, "modes": [{"frequency_cm-1": 118, "symmetry": "Eg", "allowed_in": "Raman", "gruneisen_parameter": 1.8, "slope_cm-1_per_GPa": 8.0, "kinetic_energy_and_motion": "F 100%; turns RhF₆ groups"}, {"frequency_cm-1": 131, "symmetry": "Eu", "allowed_in": "infrared", "gruneisen_parameter": -0.5, "slope_cm-1_per_GPa": -2.5, "kinetic_energy_and_motion": "Cd 48%, F 42%"}, {"frequency_cm-1": 138, "symmetry": "Au", "allowed_in": "infrared", "gruneisen_parameter": 0.1, "slope_cm-1_per_GPa": 0.5, "kinetic_energy_and_motion": "Cd 55%, F 37%"}, {"frequency_cm-1": 199, "symmetry": "Eu", "allowed_in": "infrared", "gruneisen_parameter": 0.22, "slope_cm-1_per_GPa": 1.7, "kinetic_energy_and_motion": "F 73%; bends RhF₆ groups"}, {"frequency_cm-1": 200, "symmetry": "Ag", "allowed_in": "Raman", "gruneisen_parameter": 1.2, "slope_cm-1_per_GPa": 9.1, "kinetic_energy_and_motion": "F 100%; turns RhF₆ groups"}, {"frequency_cm-1": 247, "symmetry": "Eg", "allowed_in": "Raman", "gruneisen_parameter": 0.52, "slope_cm-1_per_GPa": 4.8, "kinetic_energy_and_motion": "F 100%; bends RhF₆ groups"}, {"frequency_cm-1": 248, "symmetry": "Ag", "allowed_in": "Raman", "gruneisen_parameter": 1.39, "slope_cm-1_per_GPa": 13.0, "kinetic_energy_and_motion": "F 100%; bends RhF₆ groups"}, {"frequency_cm-1": 256, "symmetry": "Au", "allowed_in": "infrared", "gruneisen_parameter": 0.28, "slope_cm-1_per_GPa": 2.7, "kinetic_energy_and_motion": "F 72%, Rh 27%; bends RhF₆ groups"}, {"frequency_cm-1": 319, "symmetry": "Au", "allowed_in": "infrared", "gruneisen_parameter": 0.87, "slope_cm-1_per_GPa": 10.5, "kinetic_energy_and_motion": "F 85%; bends RhF₆ groups"}, {"frequency_cm-1": 340, "symmetry": "Eu", "allowed_in": "infrared", "gruneisen_parameter": 0.57, "slope_cm-1_per_GPa": 7.3, "kinetic_energy_and_motion": "F 79%, Rh 16%; bends RhF₆ groups"}, {"frequency_cm-1": 358, "symmetry": "Eg", "allowed_in": "Raman", "gruneisen_parameter": 0.52, "slope_cm-1_per_GPa": 7.0, "kinetic_energy_and_motion": "F 100%; stretches Rh–F antisymmetrically"}, {"frequency_cm-1": 563, "symmetry": "Eu", "allowed_in": "infrared", "gruneisen_parameter": 0.2, "slope_cm-1_per_GPa": 4.3, "kinetic_energy_and_motion": "F 72%, Rh 28%; stretches Rh–F antisymmetrically"}, {"frequency_cm-1": 570, "symmetry": "Au", "allowed_in": "infrared", "gruneisen_parameter": 0.32, "slope_cm-1_per_GPa": 6.9, "kinetic_energy_and_motion": "F 71%, Rh 29%; stretches Rh–F antisymmetrically"}, {"frequency_cm-1": 605, "symmetry": "Ag", "allowed_in": "Raman", "gruneisen_parameter": 0.11, "slope_cm-1_per_GPa": 2.5, "kinetic_energy_and_motion": "F 100%; stretches Rh–F symmetrically"}], "bulk_modulus_GPa": 26, "percent_change_of_axes_for_1_percent_of_volume": {"a": 0.49, "c": 0.01}}, "structure": {"cell": {"a": 5.123, "c": 14.452}, "sites": [["Cd", "3a", 0, 0, 0], ["Rh", "3b", 0, 0, 0.5], ["F", "18f", 0.0091, 0.3073, 0.4222]], "relaxed_in": "r²SCAN", "starting_structure": "a calculated one from the Materials Project"}, "ground_state": {"method": "r²SCAN", "program": "dft", "energy_above_hull_meV_per_atom": 0, "magnetic_order": "ferromagnetic", "kind_of_order_is_decided_in_this_method": false}, "notes_on_the_results": {"notes": ["A separate calculation of its harmonic spectrum, by frozen waves, found no imaginary mode at its own wavevectors.", "The remaining notes are on the crystal's structure and ground state.", "The magnetic order is undecided, since the lowest states are too close to rank with confidence.", "The gap depends on the order: in r²SCAN and on the same k-points, another state, with opposed spins and no net moment, has a gap that is 0.07 eV wider.", "Without a U, the gap in r²SCAN of a compound with moments on an open d shell can be several times too narrow.", "The ground state leaves out spin–orbit coupling, which is strong on Rh, and can change or remove the moments, and with them the order and any gap."]}, "run_times": {"this_property": ["r²SCAN relaxation in a fixed cell, 7 runs (8 atoms, 432 k-points, spin-polarised): from 8 s (1 step) to 16 s (2 steps) on 16 vCPUs (AMD EPYC), summing to 83 s.", "r²SCAN finite-difference Γ-point phonons with their ground state, 3 runs (8 atoms, 432 k-points, spin-polarised): 2.6 to 7.2 min each on 16 vCPUs (Intel Xeon), summing to 13 min.", "Together these used 3.9 vCPU-hours."]}}